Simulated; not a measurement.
{"formula": "Li2CdSiS4", "space_group": "Pmn2_1", "property": "point defect", "of": {"defect": "Ag on Cd's site"}, "method": {"name": "r²SCAN supercell at one k-point, searched from several starting structures in PBEsol, corrected for its size, and set against HSE06's band edges", "program": "VASP 6.6.1, with our DFT code for the band edges and the permittivity, and pydefect 0.10.1 for the correction", "known_error": "Twenty-four acceptors' levels were 0.26 eV from measured ones on average, and mostly too deep, and localised holes were up to 0.8 eV too deep; formation energies were 0.5 eV off for Schottky and Frenkel pairs, nearly all in halides, and a like calculation of neutral oxygen vacancies was 0.8 eV off."}, "notes": ["Charges from +3 to −3 were calculated, in a supercell of 64 atoms whose images lie 12.0 Å apart. There, at one mean-value k-point, away from Γ, VASP relaxed 24 defect structures with PBEsol, and then, with r²SCAN, the best at each charge that the defect held. A relaxation stops, often at its first step in the second functional, once it is predicted to gain under 4 meV more in the first or 8 meV in the second, and that gain is counted. One that runs out of steps may have up to 50 meV left. The size correction (after Kumagai and Oba) uses a static permittivity of 6.3 to 8.1 by axis.", "Each charge's spin was chosen at a k-point that splits degenerate levels, and in PBEsol unless another came close there, so a higher one may be the true one. Only the nearest neighbours are listed, so longer bonds may be left out. HSE06 often makes so wide a gap too narrow, by a few tenths of an eV or, in the widest, by over 2 eV, so levels may lie further from one edge or both than is given, and one just inside the true gap may be missed. The edges' error also passes into the formation energies of charged states, and of those with a shallow or localised carrier.", "The remaining notes are on the crystal's structure and ground state.", "The gap in r²SCAN is typically 20 to 30% too narrow, by our tests."], "caution": "Some of these results are doubtful; see the notes after them.", "structure": {"cell": {"a": 7.662, "b": 6.801, "c": 6.342}, "sites": [["Li", "4b", 0.2457, 0.1702, 0], ["Cd", "2a", 0, 0.3554, 0.4998], ["Si", "2a", 0, 0.6756, 1.0006], ["S", "2a", 0, 0.3761, 0.903], ["S", "2a", 0, 0.6947, 0.3361], ["S", "4b", 0.223, 0.8282, 0.8825]], "relaxed_in": "r²SCAN", "starting_structure": "a calculated one from the Open Quantum Materials Database"}, "values": {"host_band_gap_eV": 3.87, "stable_charges": [0, -1], "further_charges_may_be_stable": true, "transition_levels": [{"charges": "0/-1", "above_valence_band_eV": 1.32, "below_conduction_band_eV": 2.54, "kind": "hole localised at the defect"}], "formation_energy_with_fermi_level_at_valence_band_top_eV": {"+1": 0.75, "0": 0.51, "-1": 1.83}, "formation_energy_with_fermi_level_in_mid_gap_eV": -0.1, "growth_for_these_energies": {"favours_the_defect": "most", "chemical_potentials_from_elements_at_0_K_eV": {"Ag": -0.26, "Cd": -1.88}, "in_equilibrium_with": ["elemental S", "solid Li₄SiS₄ (structure by analogy)", "solid Li₂SiS₃ from the Materials Project", "solid Ag₈SiS₆ from the Materials Project"]}, "unpaired_electrons": {"0": 1, "-1": 0}, "capture_of_a_carrier": {"charge_before": 0, "captures": "electron", "zero_phonon_line_eV": 2.54, "relaxation_energy_eV": 0.42, "mean_phonon_energy_meV": 48, "huang_rhys_factor": 8.9, "classical_barrier_to_nonradiative_capture_eV": 2.64, "emission_peak_if_radiative_eV": 2.12, "emission_width_at_300_K_eV": 0.39}}, "ground_state": {"method": "r²SCAN", "program": "our DFT code", "energy_above_hull_meV_per_atom": 0, "magnetic_order": "none"}, "notes_on_the_results": {"notes": ["Aligned by the mean electrostatic potential, HSE06's valence-band top lies 0.46 eV below r²SCAN's, and its conduction-band bottom 0.17 eV above r²SCAN's, whose gap is 3.23 eV with the supercell's settings. Unless it is said below, a deep level stays put while those edges move, so its depth changes by that edge's shift.", "At the level (0/−1) the hole is localised on and around one Ag (one with 4 S neighbours). Its energy is taken from the orbital that it empties, in the distorted cell with that orbital filled, since r²SCAN would spread it out, and moves with the valence-band top from r²SCAN to HSE06. It isn't known whether the defect can turn positive, since no starting structure put a second hole into the first one's distortion.", "At a charge of −1, it has 4 S at 2.56 to 2.60 Å, where Cd had 4 S at 2.53 to 2.57 Å. At a charge of 0 the defect has the localised hole. 45% of its orbital is on one Ag, with 45% in all on three S nearby. The Ag's 4 bonds to S, of 2.56 to 2.60 Å, change by between −0.12 and +0.05 Å.", "At a charge of +1 it or the atoms near it can rearrange, but the best such structure that was found misses being stable by 0.24 eV where it comes nearest: it has 4 S at 2.51 to 2.85 Å, where Cd had 4 S at 2.53 to 2.57 Å, and lies 0.7 Å off the site, and one Cd atom has moved 0.8 Å towards the defect's site, and two S have formed a bond of 2.14 Å.", "At a charge of 0 the defect can capture an electron from the conduction-band bottom, which frees 2.54 eV. The atoms then move, by 2.4 amu^½ Å in mass-weighted distance, and give 0.42 eV to phonons, so the emission peaks at 2.12 eV. Of that relaxation, 0.16 eV is the correction for the cell's size, mostly for the ions' polarisation beyond it. The motion and its forces are only those within the cell. By the forces that set off that motion, the phonons' mean energy is 48 meV, and so the Huang–Rhys factor is 8.9. That makes the band 0.33 eV wide at half its height in the cold, and 0.39 eV at 300 K. The two states' parabolas cross 2.6 eV up, which is the classical barrier to capture without light. Any error in HSE06's gap passes into these energies. Stiff modes rule the phonons' mean energy, so the Huang–Rhys factor is a lower bound. This isn't the light of a transition within Ag's own d or f shells, which wasn't calculated. In our tests in GaN, this method's emission peaks were 0.15 to 0.9 eV too low.", "Where Ag has a partly filled d or f shell, its levels are less sure, since r²SCAN misplaces such a shell. At a charge of +3 a state with two unpaired electrons lay lowest in PBEsol, but had some of its charge in a band. So the one that was kept, with no unpaired electrons, may be an excited state, and that charge more stable than it seems.", "These further numbers aren't settled. A state at a charge of +2 isn't counted, since this method can't put a further, loosely held hole on the same footing as the trapped first one. If it is counted, then by r²SCAN's own states, at +3, +2, +1, 0 and −1, without the trapped one, (+2/0) lies 0.04 eV above the valence-band top.", "By this method a hole also traps itself in the perfect crystal, by 0.21 eV, so no more than the rest of its depth binds it to the defect.", "With the Fermi level less than 2.03 eV below the conduction-band bottom its energy is below zero, so it would form until it had pushed the Fermi level back."]}, "run_times": {"this_property": ["Our DFT code, r²SCAN single point (16 atoms, 36 k-points): 9 s on 4 vCPUs (AMD EPYC 9R45).", "Our DFT code, HSE06 single point with band energies (16 atoms, 3×3×3 k-mesh, bands at 2 k-points): 56 s on 16 vCPUs (AMD EPYC).", "Our DFT code, r²SCAN single point with band energies (16 atoms, 64 k-points, bands at 4 k-points): 23 s on 4 vCPUs (AMD EPYC).", "Our DFT code, r²SCAN DFPT Γ-point phonons, permittivity and Born charges with their ground state (16 atoms, 36 k-points, further k-points of its own for the field's response): 6 s on one H100 GPU.", "pydefect, finite-size charge corrections, 35 runs: 1 to 4 s each on 4 vCPUs, summing to 79 s.", "Its runs, timed or not, include those on the perfect crystal, and any on an element, but not those behind its hull of competing phases."]}}